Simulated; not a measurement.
{"property": "XPS core-level shifts at a defect", "host": "rhombohedral LaAlO₃", "formula": "LaAlO3", "space_group": "R-3c", "defect": "F on a site of O next to Sr on a site of La", "symbol": "F_O–Sr_La(0)", "charge": 0, "series": ["Core-level shifts of F in rhombohedral LaAlO₃", "Core-level shifts of Sr in rhombohedral LaAlO₃", "Core-level shifts of the host's atoms around a guest on a site of O next to Sr on a site of La in rhombohedral LaAlO₃"], "method": "Every value is calculated by DFT, and not measured, in the plane-wave PAW program VASP 6.6.1. The cell has 160 sites, on a lattice from r²SCAN in our DFT code, with one mean-value k-point, a cutoff of 410 eV and the PAW files Al_GW, F, La, O and Sr_sv. The start is the lowest state of this charge in an earlier search of many sites, shapes and spins, in r²SCAN and HSE06. Its relaxation is in the meta-GGA r²SCAN, as a closed shell. That state's bonds, charges and core levels are used to choose at most three atoms, within 5.5 Å of the defect. On that structure, r²SCAN, the screened hybrid HSE06 and the GGA PBEsol give each one's binding energy as the difference of two total energies (ΔSCF), without and with a whole core hole. Its electron leaves the cell, the valence electrons relax, and the atoms and the other core electrons are held. The hole has no spin, and there is no spin–orbit coupling. Such an energy holds a constant of the PAW file, so only its shift is given, from a reference in the same supercell. Our own code aligns each cell with the perfect one by its far atoms' core levels, and takes out the potential of a charged defect's images, as Kumagai and Oba's point charges (Phys. Rev. B 89, 195205) in the crystal's calculated static permittivity. Bader charges are from critic2, with the smooth valence density summed in the whole density's basins, so they can differ from all-electron ones. The warm-ups start from neutral atoms' density, which in a charged cell draws a harmless warning from VASP's mixer (BRMIX).", "definitions": "A positive shift is to a higher binding energy. It's that between two peaks of one sample, with one Fermi level, in the limit of few defects. A defect that moves the Fermi level also moves all the peaks together, which isn't counted. A charged defect's own potential is counted, with no screening by free carriers or by a nearby defect of the other sign. The initial-state part is from the Kohn–Sham core level in the ground state, and the screening part is the rest, which is negative where the electrons screen the hole better than at the reference. The final state is the one that an SCF with a closed shell reached, and there are no satellites, widths or intensities. Few atoms lie beside a dilute defect, so a shift doesn't show that its peak could be seen. A small v is a vacancy.", "lab_check": "This method missed its lab check, whose mark was a mean miss of 25%. On 36 shifts of a host's atom with one or two known bonds changed, r²SCAN's mean miss was 0.63 eV, or 56% of the measured shifts' mean size (59% in HSE06 and 52% in PBEsol). Of the 34 that were measured at 0.3 eV or more, it gave 33 the right sign and 1 almost no shift, but it gave the smaller shift of Si–H in silicon the wrong sign. All are lines of O, C, Si, Ge or As, so no metal's line was checked, and none was measured at a lone defect in a bulk crystal. They are of the same bond at a surface, at an interface or in a film, where its strain, screening and charge differ. Our shift was too large in 13 of the 14 where our defect was charged (mostly O–H), and too small in 15 of the 22 where it was neutral. On 6 shifts between two forms of a guest, mostly in heavily doped or implanted samples, r²SCAN's mean miss was 2.55 eV (89%), with every sign right. Most of that miss is from two shifts in SiO₂ between forms of opposite charge, which it made about 2.5 times too large.", "known_error": "In our tests in r²SCAN, a cell about twice as large moved 35 shifts at 16 charged defects by a mean 0.02 eV (1.5% of their mean size) and at most 0.08, and 12 shifts at 6 neutral ones by a mean 0.04 eV (6%) and at most 0.15, at a deep defect in silicon. A cutoff of 600 eV with harder PAW files for the light elements moved 20 shifts by a mean 0.01 eV (0.7%). Like atoms' core levels in the perfect cells differ by up to 0.04 eV, and mostly by under 0.01, so a shift of under 0.1 eV means little. Searching 61 defects again, with three times the random moves, found a lower state at 7 of their 183 stable charges (4%).", "notes": ["A list of an atom's neighbours stops at twelve or fourteen, and may skip mere contacts, so more atoms can lie within its range of lengths."], "lines": [{"line": "F 1s", "atom": "F1", "which": "the defect's own F", "neighbours_in_r²SCAN": "2 Al at 2.01 to 2.02 Å, 1 Sr at 2.54 Å and 3 La at 2.75 to 2.91 Å", "Bader_charge_in_r²SCAN_e": -0.91, "against": "the line of F_O(+1) in the same crystal", "shift_eV": {"r²SCAN": -0.22, "HSE06": -0.24, "PBEsol": -0.2}, "agreement_between_methods": "The three methods agree on the sign. They span 0.04 eV, or 18% of their mean size.", "parts_in_r²SCAN_eV": {"initial_state": -0.28, "screening": 0.06}, "alignment_and_images_included_in_r²SCAN_eV": -0.23, "reference_sites_in_r²SCAN": [{"neighbours": "2 Al at 2.02 Å and 4 La at 2.60 to 2.90 Å", "Bader_charge_e": -0.91}]}, {"line": "Sr 3d", "atom": "Sr2", "which": "the defect's own Sr", "neighbours_in_r²SCAN": "1 F at 2.54 Å, 11 O at 2.61 to 2.83 Å and 2 Al at 3.22 Å", "Bader_charge_in_r²SCAN_e": 1.62, "against": "the line of Sr_La(-1) in the same crystal", "shift_eV": {"r²SCAN": 0.29, "HSE06": 0.3, "PBEsol": 0.28}, "agreement_between_methods": "The three methods agree on the sign. They span 0.02 eV, or 7% of their mean size.", "parts_in_r²SCAN_eV": {"initial_state": 0.26, "screening": 0.03}, "alignment_and_images_included_in_r²SCAN_eV": 0.11, "reference_sites_in_r²SCAN": [{"neighbours": "12 O at 2.58 to 2.87 Å and 2 Al at 3.27 Å", "Bader_charge_e": 1.61}]}, {"line": "O 1s", "atom": "O5", "which": "the O whose bonds the defect changes most, or one of several such, which is on or near a site of its own, 2.6 Å from the nearest part of the defect", "neighbours_in_r²SCAN": "2 Al at 1.89 Å, 3 La at 2.57 to 2.76 Å and 1 Sr at 2.61 Å", "Bader_charge_in_r²SCAN_e": -1.57, "against": "the line of O in the perfect crystal", "shift_eV": {"r²SCAN": -0.08, "HSE06": -0.1, "PBEsol": -0.08}, "agreement_between_methods": "The three methods agree that it's within 0.1 eV of zero. They span 0.02 eV.", "parts_in_r²SCAN_eV": {"initial_state": -0.16, "screening": 0.08}, "alignment_and_images_included_in_r²SCAN_eV": -0.12, "reference_sites_in_r²SCAN": [{"neighbours": "2 Al at 1.90 Å and 4 La at 2.52 to 2.85 Å", "Bader_charge_e": -1.55}]}], "structure_in_r²SCAN": {"shape": "One F lies on a 6-fold site of O, with 2 Al at 2.01 to 2.02 Å, 1 Sr at 2.54 Å and 1 La at 2.75 Å. One Sr lies on a 12-fold site of La, with 1 F at 2.54 Å and 11 O at 2.61 to 2.83 Å. Those two atoms are 2.54 Å apart.", "largest_force_eV_per_Å": 0.03, "triplet_above_the_closed_shell_at_this_structure_and_k_point_eV": 4.57, "nearest_and_most_shifted_atoms": {"columns": "atom, x, y and z (Å from the defect's middle), Bader charge (e), and initial-state shift (eV; Al 2p, F 1s, O 1s and Sr 3d) from its own site in the perfect crystal, or for one of the defect's own atoms from its reference", "rows": ["F1 0.000 0.735 -1.035 -0.91 -0.28", "Sr2 0.000 -0.735 1.035 +1.62 +0.26", "Al3 0.000 -0.783 -2.360 +2.52 +0.26", "Al4 0.000 2.495 -0.050 +2.52 +0.26", "O5 1.367 -0.013 3.134 -1.57 -0.16", "O6 -1.366 -0.013 3.135 -1.57 -0.15", "O7 1.366 -2.958 1.058 -1.57 -0.15", "O8 -1.366 -2.959 1.057 -1.57 -0.15", "O9 1.325 0.220 -3.256 -1.56 +0.07", "O10 -1.325 0.219 -3.256 -1.56 +0.07", "O11 1.326 3.008 -1.291 -1.56 +0.07", "O12 -1.325 3.009 -1.290 -1.56 +0.07", "O13 1.338 1.754 1.040 -1.57 +0.00", "O14 -1.337 1.755 1.040 -1.57 +0.00", "O15 1.337 -1.567 -1.301 -1.57 +0.00", "O16 -1.337 -1.568 -1.301 -1.57 +0.00", "O17 0.001 -2.142 -3.584 -1.56 +0.13", "O18 0.001 4.105 0.820 -1.56 +0.13"]}, "references": {"F_O(+1)": "One F lies on a 6-fold site of O, with 2 Al at 2.02 Å and 2 La at 2.60 to 2.73 Å.", "Sr_La(-1)": "One Sr lies on a 12-fold site of La, with 12 O at 2.58 to 2.87 Å."}, "primitive_cell_Å": ["-2.6844 1.5498 4.3704", "-2.6844 -1.5498 -4.3704", "0.0000 -3.0997 4.3704"], "supercell_matrix": [[-1, 1, -1], [-1, 1, 3], [3, 1, -1]], "nearest_image_Å": 13.1}, "run_times": ["r²SCAN relaxation in VASP, with core levels and a triplet's single point, 3 runs (160 atoms): 1,099 to 1,978 s each on 16 vCPUs (AMD EPYC, Intel Xeon).", "r²SCAN relaxation of the perfect cell in VASP, with core levels (160 atoms): 335 s on 16 vCPUs (Intel Xeon).", "r²SCAN single point in VASP, and its Bader charges in critic2, 4 runs (160 atoms): 338 to 562 s each on 16 vCPUs (AMD EPYC, Intel Xeon).", "r²SCAN single points without a core hole and with each, in VASP, from a semilocal warm-up, 4 runs (160 atoms): 613 to 2,120 s each on 16 vCPUs (AMD EPYC, Intel Xeon).", "HSE06 single point without a core hole, in VASP, from a semilocal warm-up, 4 runs (160 atoms): 1,914 to 2,066 s each on 16 vCPUs (AMD EPYC, Intel Xeon).", "HSE06 single point with a core hole, in VASP, from a semilocal warm-up, 6 runs (160 atoms): 1,308 to 3,322 s each on 16 vCPUs (AMD EPYC, Intel Xeon).", "PBEsol single points without a core hole and with each, in VASP, from a semilocal warm-up, 4 runs (160 atoms): 439 to 785 s each on 16 vCPUs (AMD EPYC, Intel Xeon).", "PBEsol single point without a core hole, in VASP, from a semilocal warm-up (160 atoms): 353 s on 16 vCPUs (AMD EPYC)."]}